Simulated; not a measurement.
{"formula": "Mg2AsPO7", "space_group": "Cm", "property": "effective masses", "method": {"name": "r²SCAN without spin–orbit coupling or phonons, as the bare bands' conductivity masses, averaged over each edge's carriers at 300 K", "program": "The DFT code and BoltzTraP2 26.3.1", "known_error": "We have no test on bands as narrow as its holes', whose masses depend strongly on the functional, and whose real carriers often hop as small polarons, while in our tests the electrons' masses of 12 semiconductors were 8% off HSE06's."}, "notes": ["A carrier's mass is the harmonic mean over directions.", "The distance to the next band is the least at one k-point, among the states within 0.1 eV of the edge.", "Coordinates of k are in the reciprocal axes of the conventional cell.", "The remaining notes are on the crystal's structure and ground state.", "The gap in r²SCAN is typically 20 to 30% too narrow, by our tests."], "structure": {"cell": {"a": 6.47, "b": 8.403, "c": 4.658, "beta": 103.44}, "sites": [["Mg", "4b", 0, 0.1895, 0], ["As", "2a", 0.2641, 0, 0.6014], ["P", "2a", 0.7204, 0, 0.4131], ["O", "2a", 0.1172, 0, 0.2572], ["O", "2a", 0.5204, 0, 0.5487], ["O", "2a", 0.8999, 0, 0.6963], ["O", "4b", 0.2201, 0.35, 0.2286], ["O", "4b", 0.2612, 0.1672, 0.7937]], "relaxed_in": "r²SCAN", "starting_structure": "a calculated one from the Open Quantum Materials Database"}, "values": {"electron_mass_mₑ": 0.52, "electron_masses_by_direction_mₑ": {"at 7° from [10−1]": 0.47, "at 24° from the normal to the ab plane": 0.54, "along b": 0.56}, "electron_density_of_states_mass_mₑ": 0.51, "effective_density_of_conduction_states_at_300_K_per_cm3": 9.2e+18, "conduction_bottom_at": "Γ", "distance_to_the_next_conduction_band_eV": 2.91, "hole_mass_mₑ": 3.6, "hole_masses_by_direction_mₑ": {"along b": 2.5, "normal to the ab plane": 2.7, "along a": 15}, "hole_density_of_states_mass_mₑ": 4.3, "effective_density_of_valence_states_at_300_K_per_cm3": 2.2e+20, "valence_top_at": "zone-boundary point k = (0, 0, 0.5)", "distance_to_the_next_valence_band_eV": 0.23}, "ground_state": {"method": "r²SCAN", "program": "dft", "energy_above_hull_meV_per_atom": 7, "magnetic_order": "none"}, "run_times": {"this_property": ["r²SCAN single point with band energies, 2 runs (11 atoms, 80 k-points): 17 s (bands at 125 k-points) and 18 s (bands at 124 k-points) on 4 vCPUs (AMD EPYC).", "r²SCAN single point with band energies, 3 runs (11 atoms, 80 k-points): from 10 s (bands at 320 k-points) to 16 s (bands at 290 k-points) on 16 vCPUs (AMD EPYC), summing to 37 s.", "BoltzTraP2, band interpolation and Boltzmann transport (11 atoms, 4 bands, 499 irreducible k-points): 9 s on 4 vCPUs (Intel Xeon).", "Together these used 13 vCPU-minutes."]}}